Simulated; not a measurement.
{"formula": "Fe3Co4", "space_group": "R-3m", "property": "electric field gradients and quadrupole couplings", "method": {"name": "r²SCAN", "program": "dft", "known_error": "In our tests on 74 crystals, none a known magnet or with a U, 83 quadrupole couplings lay typically 10% from the measured ones, but small ones can be far off, and in four salts with nearly degenerate d orbitals Fe's Mössbauer splittings were mostly 1.6 to 3 times too large."}, "notes": ["The gradients are for atoms at rest. Vzz is the tensor's principal value of largest size. A coupling is the size of eQVzz/h, for the isotope's tabulated quadrupole moment Q (Stone, IAEA, INDC(NDS)-0833, 2021). A site's number counts its element's sites in the structure's order.", "The gradients are those of the magnetic state, whose order, uneven filling of the orbitals or slight distortion can give a site a gradient or an asymmetry that the structure's symmetry forbids. Where it makes a site's atoms differ, the largest is given. An NQR line leaves out the hyperfine field of that order, which would split it.", "The remaining notes are on the crystal's structure and ground state.", "r²SCAN puts the magnetic metals Cr, Fe and Co too low in energy beside many of their compounds, so one that has been made can seem unstable, most of all where that element is among its competing phases.", "r²SCAN can give a metal moments that are too large, or that the real one lacks, and can choose the wrong order."], "caution": "Some of these results are doubtful; see the notes after them.", "values": {"sites": {"Fe1": {"Vzz_1e21_V_per_m2": -0.95, "asymmetry": 0.0}, "Fe2": {"Vzz_1e21_V_per_m2": -0.67, "asymmetry": 0.0}, "Co1": {"Vzz_1e21_V_per_m2": 0.59, "asymmetry": 0.0, "Vzz_axis": "along c (along its bonds to Co and Fe)", "isotope": "59Co", "quadrupole_coupling_size_MHz": 6.04, "highest_NQR_line_MHz": 1.29}, "Co2": {"Vzz_1e21_V_per_m2": 0.78, "asymmetry": 0.0, "Vzz_axis": "along c (along its bonds to Co and Fe)", "isotope": "59Co", "quadrupole_coupling_size_MHz": 7.88, "highest_NQR_line_MHz": 1.69}}}, "structure": {"cell": {"a": 4, "c": 17.171}, "sites": [["Fe", "3a", 0, 0, 0], ["Fe", "6c", 0, 0, 0.428], ["Co", "6c", 0, 0, 0.1418], ["Co", "6c", 0, 0, 0.2858]], "relaxed_in": "r²SCAN", "starting_structure": "a calculated one from the Alexandria database"}, "ground_state": {"method": "r²SCAN", "program": "dft", "energy_above_hull_meV_per_atom": 21, "magnetic_order": "ferromagnetic"}, "notes_on_the_results": {"notes": ["By Löwdin's projections, Co1's d orbitals hold 7.74 electrons, and dxy + dx²−y² − (dxz + dyz)/2 − dz² is +0.02, with z along the axis of Vzz; Co2's d orbitals hold 7.78 electrons, and dxy + dx²−y² − (dxz + dyz)/2 − dz² is +0.03, with z along the axis of Vzz. These counts move charge from anions to cations, so they compare only between sites with like neighbours, and to about 0.03 electron. A positive imbalance makes Vzz more positive, but uneven p orbitals, which aren't counted, often outweigh it.", "At Fe1 and Fe2, a coarser mesh of k-points may change the gradient by up to a quarter, or by 0.04 × 10²¹ V/m² where it is small.", "The remaining notes are on the crystal's structure and ground state.", "Another structure of this formula, one from Alexandria in space group I4/mmm, lies 21 meV per atom below the crystal."]}, "run_times": {"this_property": ["r²SCAN single point with electric field gradients, 2 runs (7 atoms, spin-polarised): 39 s (2,560 k-points) and 66 s (5,324 k-points) on 16 vCPUs (AMD EPYC).", "r²SCAN single point (7 atoms, 1,323 k-points, spin-polarised): 64 s on 4 vCPUs (AMD EPYC).", "Together these used 32 vCPU-minutes."]}}